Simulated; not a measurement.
{"formula": "PtSe", "space_group": "R-3m", "property": "Bader charges", "method": {"name": "r²SCAN+rVV10, with Bader's analysis of the density", "program": "our DFT code", "known_error": "In our tests on over 100 crystals, our DFT code's and VASP's mean charges of an element differed by 0.01 e in the median, and by about 0.3 e at most, in perchlorates, where our DFT code's match a calculation with all the electrons."}, "notes": ["A Bader charge is not an oxidation state: in a salt it's usually smaller, and in an alloy it also counts how the atoms share the space.", "Our own script averages the atoms' charges, and gives any maximum of the density on a bond between two like atoms of a non-metal or metalloid to those atoms.", "Electrons between the atoms, as in an electride, count as an atom's unless the density has a maximum there.", "The values leave out spin–orbit coupling."], "caution": "The crystal's structure or ground state is in some doubt; see the notes after the results.", "structure": {"cell": {"a": 3.743, "c": 19.433}, "sites": [["Pt", "6c", 0, 0, 0.1256], ["Se", "6c", 0, 0, 0.4007]], "relaxed_in": "r²SCAN+rVV10", "starting_structure": "a calculated one from the Alexandria database"}, "values": {"mean_charges_e": {"Pt": -0.03, "Se": 0.03}, "mean_basin_volumes_Å3": {"Pt": 18.1, "Se": 21.2}}, "ground_state": {"method": "r²SCAN+rVV10", "program": "our DFT code", "energy_above_hull_meV_per_atom": 65, "magnetic_order": "none"}, "notes_on_the_results": {"notes": ["The remaining notes are on the crystal's structure and ground state.", "Another structure of this formula, one built by analogy with a form of PdSe, in space group P4_2/m, lies 40 meV per atom below the crystal."]}, "run_times": {"this_property": ["Our DFT code, r²SCAN+rVV10 single point with Bader charges (4 atoms, 2,916 k-points): 20 s on 4 vCPUs (AMD EPYC)."]}}